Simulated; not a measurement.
{"formula": "Li6Y(BO3)3", "space_group": "P2_1/c", "property": "orbital make-up of the electronic states", "method": {"name": "r²SCAN, with Löwdin's projections of the states", "program": "our DFT code", "known_error": "In our tests on 61 crystals, our DFT code and VASP agreed within 0.05 eV on a centre and 1 point on a share nine times in ten, but another choice of orbitals often changes a share by 10 to 60% of itself, and typically moves a centre by 0.1 eV, or by 0.3 for an early metal's d and 0.7 for a metal's p."}, "notes": ["Our DFT code projects the states on free atoms' orbitals, made orthogonal by Löwdin's method, and our own script averages over energy, so counts and shares are approximate.", "A shell's centre is the mean energy of the middle 80% of its filled states, over all its element's atoms, and its marks are the means around their 10% and 90% points. Its count includes its share of the bonds, so a formally empty shell has one too.", "What a shell has below the lowest energy that is counted, as in the 2s bands of N, O and F, is left out, so its count can be short.", "Energies are from the valence-band top, and states are counted down to −12 eV. A shell may have gaps between its marks, so its centre is a mean and needn't be a level. Weight in a distant band can pull a mark far out, and the centre too.", "The shares of the highest filled and the lowest empty state are means over any states that are degenerate with them. Those within 0.3 eV can differ, since a flatter band nearby can outweigh that state.", "The d shell of Y is wide enough to take in part of the neighbours' states, so its weight in the filled states can be too high.", "The remaining notes are on the crystal's structure and ground state.", "The gap in r²SCAN is typically 20 to 30% too narrow, by our tests."], "caution": "Some of these results are doubtful; see the notes after them.", "structure": {"cell": {"a": 7.163, "b": 16.329, "c": 6.627, "beta": 105.3}, "sites": [["Li", "4e", 0.0461, 0.0299, 0.1705], ["Li", "4e", 0.0604, 0.7047, 0.0466], ["Li", "4e", 0.1935, 0.5345, 0.0558], ["Li", "4e", 0.2148, 0.2057, 0.8659], ["Li", "4e", 0.3635, 0.0527, 0.9175], ["Li", "4e", 0.4291, 0.0035, 0.3238], ["Y", "4e", 0.4196, 0.69, 0.8476], ["B", "4e", 0.0594, 0.615, 0.689], ["B", "4e", 0.2138, 0.1208, 0.4993], ["B", "4e", 0.4151, 0.635, 0.3382], ["O", "4e", 0.0358, 0.0881, 0.4136], ["O", "4e", 0.0771, 0.6981, 0.7283], ["O", "4e", 0.1075, 0.0783, 0.9241], ["O", "4e", 0.2228, 0.5681, 0.771], ["O", "4e", 0.2396, 0.2026, 0.5566], ["O", "4e", 0.3513, 0.6851, 0.1656], ["O", "4e", 0.3804, 0.0739, 0.5392], ["O", "4e", 0.4112, 0.5524, 0.3236], ["O", "4e", 0.493, 0.6734, 0.5286]], "relaxed_in": "r²SCAN", "starting_structure": "a measured one from the Crystallography Open Database"}, "values": {"filled_shells": {"Y 4d": {"electrons_per_atom": 1.1, "centre_eV": -3.04, "lower_mark_eV": -5.5, "upper_mark_eV": -0.8}, "B 2p": {"electrons_per_atom": 1.1, "centre_eV": -4.2, "lower_mark_eV": -4.9, "upper_mark_eV": -3.1}, "O 2p": {"electrons_per_atom": 5.1, "centre_eV": -2.51, "lower_mark_eV": -5.2, "upper_mark_eV": -0.7}}, "shares_within_0.3_eV_of_the_valence_band_top_percent": {"O 2p": 97, "Y 4d": 1, "the rest": 2}, "shares_within_0.3_eV_of_the_conduction_band_bottom_percent": {"Y 4d": 7, "O 2p": 4, "B 2p": 1, "the rest": 88}, "shares_of_the_highest_filled_state_percent": {"O 2p": 99, "the rest": 1}, "shares_of_the_lowest_empty_state_percent": {"Y 4d": 5, "O 2p": 2, "B 2p": 1, "the rest": 92}}, "ground_state": {"method": "r²SCAN", "program": "our DFT code", "energy_above_hull_meV_per_atom": 5, "magnetic_order": "none"}, "notes_on_the_results": {"notes": ["The rest of the states lies in shells that aren't named, such as most elements' outer s, or in no orbital, as between the atoms. At the conduction-band bottom it is so large that the named shells are a poor description. Most metals' empty p shells aren't projected on, so their neighbours' counts and shares take in part of that weight."]}, "run_times": {"this_property": ["Our DFT code, r²SCAN single point with density of states (76 atoms, 48 k-points, 288-point k-mesh for the density of states): 4.9 min on 16 vCPUs (AMD EPYC)."]}}